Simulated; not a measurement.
{"formula": "FeCo4Pt3", "space_group": "Immm", "property": "Bader charges", "method": {"name": "r²SCAN, with Bader's analysis of the density", "program": "our DFT code", "known_error": "In our tests on over 100 crystals, our DFT code's and VASP's mean charges of an element differed by 0.01 e in the median, and by about 0.3 e at most, in perchlorates, where our DFT code's match a calculation with all the electrons."}, "notes": ["Sites are numbered by element in the order of the structure's list, and are given only where an element's atoms differ by 0.05 e or more.", "A Bader charge is not an oxidation state: in a salt it's usually smaller, and in an alloy it also counts how the atoms share the space.", "Our own script averages the atoms' charges, and gives any maximum of the density on a bond between two like atoms of a non-metal or metalloid to those atoms.", "Electrons between the atoms, as in an electride, count as an atom's unless the density has a maximum there.", "The values leave out spin–orbit coupling.", "The remaining notes are on the crystal's structure and ground state.", "r²SCAN puts the magnetic metals Cr, Fe and Co too low in energy beside many of their compounds, so one that has been made can seem unstable, most of all where that element is among its competing phases.", "r²SCAN can give a metal moments that are too large, or that the real one lacks, and can choose the wrong order."], "values": {"mean_charges_e": {"Fe": 0.86, "Co": 0.35, "Pt": -0.76}, "charges_of_unlike_sites_e": {"Co1": 0.32, "Co2": 0.38, "Pt1": -0.66, "Pt2": -0.8}, "mean_basin_volumes_Å3": {"Fe": 9.7, "Co": 10.4, "Pt": 17.2}}, "structure": {"cell": {"a": 3.683, "b": 3.802, "c": 14.714}, "sites": [["Fe", "2a", 0, 0, 0], ["Co", "4i", 0, 0, 0.2513], ["Co", "4j", 0.5, 0, 0.3651], ["Pt", "2c", 0.5, 0.5, 0], ["Pt", "4j", 0.5, 0, 0.1301]], "relaxed_in": "r²SCAN", "starting_structure": "a calculated one from the Alexandria database"}, "ground_state": {"method": "r²SCAN", "program": "our DFT code", "energy_above_hull_meV_per_atom": 42, "magnetic_order": "ferromagnetic"}, "run_times": {"this_property": ["Our DFT code, r²SCAN single point with Bader charges (8 atoms, 1,125 k-points, spin-polarised): 65 s on 16 vCPUs (AMD EPYC)."]}}